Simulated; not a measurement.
{"formula": "ScMg3Zr3", "space_group": "P6_3/m", "property": "orbital make-up of the electronic states", "method": {"name": "r²SCAN, with Löwdin's projections of the states", "program": "our DFT code", "known_error": "In our tests on 61 crystals, our DFT code and VASP agreed within 0.05 eV on a centre and 1 point on a share nine times in ten, but another choice of orbitals often changes a share by 10 to 60% of itself, and typically moves a centre by 0.1 eV, or by 0.3 for an early metal's d and 0.7 for a metal's p."}, "notes": ["Our DFT code projects the states on free atoms' orbitals, made orthogonal by Löwdin's method, and our own script averages over energy, so counts and shares are approximate.", "A shell's centre is the mean energy of the middle 80% of its filled states, over all its element's atoms, and its marks are the means around their 10% and 90% points. Its count includes its share of the bonds, so a formally empty shell has one too.", "Energies are from the Fermi level, and states are counted down to −17 eV. A shell may have gaps between its marks, so its centre is a mean and needn't be a level. Weight in a distant band can pull a mark far out, and the centre too.", "Densities of states are of both spins, and are converged to about 5%, except beside narrow peaks and in dips. Those at the Fermi level are averaged over about 0.1 eV, so beside a steep edge they take in its tail.", "The rest of the states lies in shells that aren't named, such as most elements' outer s, or in no orbital, as between the atoms. Most metals' empty p shells aren't projected on, so their neighbours' counts and shares take in part of that weight.", "The d shell of Sc is wide enough to take in part of the neighbours' states, so its weight in the filled states and at the Fermi level can be too high."], "structure": {"cell": {"a": 8.56, "c": 5.033}, "sites": [["Sc", "2c", "1/3", "2/3", 0.25], ["Mg", "6h", 0.0483, 0.2382, 0.25], ["Zr", "6h", 0.475, 0.3739, 0.25]], "relaxed_in": "r²SCAN", "starting_structure": "a calculated one from the Alexandria database"}, "values": {"filled_shells": {"Sc 3d": {"electrons_per_atom": 1.8, "centre_eV": -1.09, "lower_mark_eV": -2.3, "upper_mark_eV": -0.2}, "Zr 4d": {"electrons_per_atom": 3.4, "centre_eV": -1.08, "lower_mark_eV": -2.5, "upper_mark_eV": -0.2}}, "states_at_the_fermi_level_per_eV_per_atom": 0.83, "mean_states_per_eV_per_atom_in_ranges_from_the_fermi_level": {"−1.5 to 0 eV": 1.05, "−0.3 to 0 eV": 1.12, "0 to 0.3 eV": 0.71, "0 to 1.5 eV": 0.84}, "shares_at_the_fermi_level_percent": {"Zr 4d": 66, "Sc 3d": 13, "the rest": 22}, "states_at_the_fermi_level_per_eV_per_atom_of_its_element": {"Sc 3d": 0.73, "Zr 4d": 1.27}}, "ground_state": {"method": "r²SCAN", "program": "our DFT code", "energy_above_hull_meV_per_atom": 75, "magnetic_order": "none"}, "notes_on_the_results": {"notes": ["Within 1.5 eV of the Fermi level the density of states, per eV and atom and averaged over about 0.1 eV, is highest (1.32) at −0.60 eV. It stays above half of that from −1.58 to +0.23 eV, which reaches beyond those 1.5 eV. Within 1.5 eV of the Fermi level it is lowest (0.53) at +0.40 eV."]}, "run_times": {"this_property": ["Our DFT code, r²SCAN single point with density of states (14 atoms, 175 k-points, 1,053-point k-mesh for the density of states): 21 s on 16 vCPUs (AMD EPYC)."]}}